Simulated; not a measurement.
{"property": "formation energy and charge levels of a defect in a 2D semiconductor or insulator", "host": "monolayer h-BN (honeycomb)", "formula": "BN", "defect": "S on a site of N beside a vacancy on a site of N", "symbol": "S_N–v_N", "series": ["Atoms on a site of N, beside a vacancy on a site of N, in monolayer h-BN, with what is put in changing", "Monolayers with S on the site of an anion beside a vacancy on the site of an anion, with the host changing"], "method": "Plane-wave PAW DFT in our DFT code, on a free-standing monolayer that repeats only in its plane, with no symmetry and no vibrations. r²SCAN+rVV10 made 84 rough relaxations in a cell of 50 sites at one k-point, from different sites, remade bonds, random moves and net spins, and from the lowest neutral shapes among 120 relaxations in a learned potential. The search had no starts from the learned potential PET-MAD. In 3,051 other cases its starts gave a neutral form over 0.1 eV (4% of a typical gap) below the other first starts' in 1.0%, and such a form of another defect in 2.4%. That test covered only neutral states. r²SCAN+rVV10 relaxed the lowest few at each charge in the main cell of 162 sites at Γ, and HSE06, which has no dispersion here, relaxed the lowest few of those, and each charge's shape at the next. r²SCAN+rVV10 also tried HSE06's lowest. rev-vdW-DF2 relaxed only r²SCAN+rVV10's lowest, or failing that HSE06's. Each of these three functionals has its own lattice, which is held. Forces were brought under 0.025 eV/Å. The charges from −2 to +2 were tried. The screened hybrid is a single point on HSE06's structure. It is r²SCAN with a share of exact exchange that follows the sheet's calculated screening, from 18% at short range to 100% at long range. Spin–orbit coupling is only in the values that name it, which are single points with any moment along the normal. Each listed charge's lowest state in the main cell was tested by our DFT code's search for lower electronic states. A charged cell is corrected to a lone defect by our own form of the dielectric-slab correction (after Komsa and others, Phys. Rev. X 4, 031044), with r²SCAN+rVV10's static polarisabilities and the far atoms' potentials.", "lab_check_and_known_error": "This kind missed its lab check for levels, sites and ionisation energies, and passed it for the type of doping. The levels were measured by tunnelling in Mo and W dichalcogenides on substrates, while these sheets are free, and are themselves uncertain by 0.1 to 0.35 eV. With spin–orbit shifts added, HSE06's one-electron levels missed 21 measured depths by 0.30 eV on average (14% of the gap, against a mark of 10%), mostly by being shallower, and ordered 87% of clearly different pairs rightly. Its charge transition levels missed 12 by 0.29 eV (15%), the screened hybrid's by 0.27 (14%), and both ordered only 55% rightly. HSE06 had the measured type of doping in 24 of 26 cases, and the site, shape or spin in 10 of 14, some of them measured on thicker crystals, and two hosts' ionisation energies missed by 3% on average. Before doubtful measurements were set aside those were 25 of 29, 10 of 15 and, for three hosts, 6%. No formation energy was checked against a measurement. In r²SCAN+rVV10, and mostly in Mo and W dichalcogenides, a cell about twice as large moved formation energies and levels by 0.02 eV on average (under 1% of the mean energy or gap), though a shallow carrier's can move by 0.2. In that functional VASP repeated 49 formation energies to 0.02 eV on average (0.7% of their mean size), and 99 levels to under 0.01 eV (0.3% of the gap). In 59 cases from across this kind, a search with three times the starts found an HSE06 state that was over 0.1 eV lower (4% of a typical gap) at 10 of 195 charges, by up to 0.85 eV, though at none in a Mo or W dichalcogenide.", "definitions": "A defect counts as named while its guests stay near their sites and no other atom leaves its own by most of a bond. Other defects of the same atoms, such as swaps, weren't searched in full. Charge transition levels are thermodynamic, between the lowest shapes and spins found at each charge, and include the weakly screened energy of charging a sheet in vacuum. Of the band gaps, only the screened hybrid's and G₀W₀'s have that energy too, so a level just beyond another method's edge (a negative depth) can be inside a free sheet's gap. The screened hybrid's depths can be a few tenths of an eV too large, as its gap is mostly wider than G₀W₀'s and lacks spin–orbit coupling. A substrate or a dielectric would narrow the gap, and make donors and acceptors shallower. A carrier spreads over the cell if its mean weight on the outer half of the atoms is over 60% of that on all. A charge that is only such a carrier isn't counted, and a method that doesn't hold a charge has no value for its levels. A defect that is positive at mid-gap acts as a donor, and one that is negative as an acceptor, while a neutral one may still be a deep trap. There two charges are given where a level lies within 0.1 eV, and a neutral defect's spread carrier counts as given up. The screening length is 2π times the in-plane polarisability. One-electron levels are Kohn–Sham eigenvalues above that method's valence band, aligned by the far atoms with no charge correction. They're among the ten bands on either side of the last filled one, less those that spread over the cell. Without spin or spin–orbit coupling each holds two electrons. HSE06's solid reservoirs have r²SCAN+rVV10's cells, which are scaled to its own minimum unless they hold layers, chains or molecules. In a limit that is rich in one of the host's elements, the monolayer sets the other's, and no further compound is considered. A method in which the monolayer is unstable against its elements has no such limits. Heights count from the bent sheet, and nearest atoms are in Å from the defect's middle, with z along the normal. Moments are Hirshfeld's. A small v is a vacancy.", "notes": ["The bottom of this sheet's conduction band is a weakly bound state near the vacuum level, so depths from it are less sure.", "S_N–v_N(+2) bends or strains the whole cell, so its energy depends on the cell's size.", "S_N–v_N(+1) bends or strains the whole cell, so its energy depends on the cell's size.", "S_N–v_N(-1) bends or strains the whole cell, so its energy depends on the cell's size.", "At the charge -2, HSE06 didn't hold a further electron at the defect."], "host_values": {"lattice_constants_Å": {"HSE06": [2.495], "r²SCAN+rVV10": [2.499], "rev-vdW-DF2": [2.509]}, "bonds_in_HSE06_Å": {"B–N": [1.44]}, "band_gap_eV": {"HSE06": 5.67, "screened hybrid": 7.72, "r²SCAN+rVV10": 5.21, "rev-vdW-DF2": 4.36, "r²SCAN+rVV10 with spin–orbit coupling": 5.21, "G₀W₀ from r²SCAN, on HSE06's structure": 7.34}, "valence_band_from_the_vacuum_eV": {"HSE06": -6.57, "screened hybrid": -7.85, "r²SCAN+rVV10": -6.04, "rev-vdW-DF2": -5.97, "r²SCAN+rVV10 with spin–orbit coupling": -6.04}, "static_screening_length_in_r²SCAN+rVV10_Å": 8.6, "formation_energy_eV_per_formula_unit": {"HSE06": -2.67, "r²SCAN+rVV10": -2.69, "rev-vdW-DF2": -2.55}}, "formation_energy_when_neutral_eV": {"caution": "Some of these results are doubtful; see the notes after them.", "from α-S and N₂ gas": {"HSE06": 9.92, "r²SCAN+rVV10": 10.12, "rev-vdW-DF2": 9.69}, "on the two limits": "They are lower bounds, since a guest's own compounds with the host's elements may form first, which can raise them by several eV.", "B-rich, with S from α-S": {"HSE06": 4.58, "r²SCAN+rVV10": 4.74, "rev-vdW-DF2": 4.59}, "N-rich, with S from α-S": {"HSE06": 9.92, "r²SCAN+rVV10": 10.12, "rev-vdW-DF2": 9.69}, "notes_on_the_results": {"caution": ["The defect bends or strains the whole cell, so its energies depend on the cell's size, and a substrate would change them."]}}, "energy_to_part_it_into_its_two_neutral_defects_eV": {"HSE06": 3.01, "r²SCAN+rVV10": 2.81, "rev-vdW-DF2": 2.78}, "charge_with_the_Fermi_level_at_mid_gap": {"HSE06": "0", "screened hybrid": "0", "r²SCAN+rVV10": "0", "rev-vdW-DF2": "0"}, "charges_stable_within_the_gap": {"HSE06": [1, 0, -1], "screened hybrid": [2, 1, 0, -1]}, "charge_transition_levels": [{"transition": "(+2/+1)", "from_the_vacuum_eV": {"HSE06": -7.15, "screened hybrid": -7.26, "r²SCAN+rVV10": -7.14, "rev-vdW-DF2": -7.17, "r²SCAN+rVV10 with spin–orbit coupling": -7.14}, "above_the_valence_band_eV": {"HSE06": -0.58, "screened hybrid": 0.59, "r²SCAN+rVV10": -1.1, "rev-vdW-DF2": -1.2, "r²SCAN+rVV10 with spin–orbit coupling": -1.1}, "below_the_conduction_band_eV": {"HSE06": 6.25, "screened hybrid": 7.13, "r²SCAN+rVV10": 6.3, "rev-vdW-DF2": 5.56, "r²SCAN+rVV10 with spin–orbit coupling": 6.3}}, {"transition": "(+1/0)", "from_the_vacuum_eV": {"HSE06": -5.08, "screened hybrid": -5.04, "r²SCAN+rVV10": -4.97, "rev-vdW-DF2": -5.26, "r²SCAN+rVV10 with spin–orbit coupling": -4.98}, "above_the_valence_band_eV": {"HSE06": 1.49, "screened hybrid": 2.81, "r²SCAN+rVV10": 1.07, "rev-vdW-DF2": 0.72, "r²SCAN+rVV10 with spin–orbit coupling": 1.07}, "below_the_conduction_band_eV": {"HSE06": 4.18, "screened hybrid": 4.91, "r²SCAN+rVV10": 4.14, "rev-vdW-DF2": 3.65, "r²SCAN+rVV10 with spin–orbit coupling": 4.14}}, {"transition": "(0/-1)", "from_the_vacuum_eV": {"HSE06": -1.87, "screened hybrid": -2.0, "r²SCAN+rVV10": -1.96, "rev-vdW-DF2": -2.12, "r²SCAN+rVV10 with spin–orbit coupling": -1.96}, "above_the_valence_band_eV": {"HSE06": 4.7, "screened hybrid": 5.84, "r²SCAN+rVV10": 4.08, "rev-vdW-DF2": 3.85, "r²SCAN+rVV10 with spin–orbit coupling": 4.08}, "below_the_conduction_band_eV": {"HSE06": 0.97, "screened hybrid": 1.88, "r²SCAN+rVV10": 1.12, "rev-vdW-DF2": 0.51, "r²SCAN+rVV10 with spin–orbit coupling": 1.12}}], "agreement_of_the_methods": "HSE06, r²SCAN+rVV10 and rev-vdW-DF2 agree on the sign of the formation energy from the elements, and span 0.43 eV, or 4% of the largest. HSE06, screened hybrid, r²SCAN+rVV10 and rev-vdW-DF2 agree on its charge at mid-gap. From the vacuum, the 4 functionals' (+2/+1) levels span 0.12 eV, or 2% of HSE06's gap. From the vacuum, the 4 functionals' (+1/0) levels span 0.29 eV, or 5% of HSE06's gap. From the vacuum, the 4 functionals' (0/-1) levels span 0.25 eV, or 4% of HSE06's gap.", "states": [{"charge": 2, "method": "HSE06", "net_spin_μB": 0, "structure": "One S lies 0.98 Å along the normal and 0.18 Å sideways from a site of N, with 3 B at 1.83 and 1.88 (×2) Å. A site of N is empty, and around it B–B is 2.11, 2.58 and 2.69 Å, against 2.50 Å in the perfect sheet. The two sites are 2.50 Å apart. The sheet bends by 0.6 Å across the cell.", "Bader_charges_e": ["S -1.25"], "one_electron_levels_in_the_gap_eV": {"HSE06": ["2.07: empty, 77% on B, 19% on N", "3.10: empty, 78% on B, 18% on N", "3.70: empty, 71% on B, 18% on N, 11% on S", "4.21: empty, 68% on B, 17% on N, 14% on S", "4.71: empty, 67% on B, 18% on N, 15% on S", "5.02: empty, 69% on B, 24% on N, 7% on S", "5.14: empty, 69% on B, 21% on N, 10% on S", "5.29: empty, 62% on B, 32% on N, 7% on S", "5.54: empty, 67% on B, 30% on N", "5.64: empty, 69% on B, 29% on N"], "r²SCAN+rVV10 with spin–orbit coupling": ["1.31 (×2): empty", "2.36 (×2): empty", "2.98 (×2): empty", "3.41 (×2): empty", "3.94 (×2): empty", "4.29 (×2): empty", "4.37 (×2): empty", "4.66 (×2): empty", "4.85 (×2): empty", "4.93 (×2): empty"]}, "charge_correction_eV": 3.52, "nearest_atoms": ["S 0.35 -0.62 1.44", "B -1.07 0.24 0.56", "B -2.09 2.06 0.26", "B 0.59 2.20 0.26", "B 1.85 0.04 0.60", "B 0.42 -2.36 0.70", "N -2.03 3.48 0.25", "N -2.07 -0.69 0.29", "N 0.44 3.54 0.17", "N -3.32 1.39 0.11", "N 1.72 1.41 0.26", "N -0.82 -2.94 0.43", "N 1.70 -2.94 0.57", "N 2.98 -0.76 0.44", "B -0.82 4.27 0.20", "B -2.06 -2.19 0.30", "B 2.96 -2.22 0.48", "B -3.37 -0.05 0.10"]}, {"charge": 1, "method": "HSE06", "net_spin_μB": 1, "structure": "One S lies 1.01 Å along the normal and 0.27 Å sideways from a site of N, with 3 B at 1.84, 1.90 and 1.93 Å. A site of N is empty, and around it B–B is 1.87, 2.32 and 2.62 Å, against 2.50 Å in the perfect sheet. The two sites are 2.50 Å apart. Of the host's atoms, these have drawn together: B–B from 2.50 to 1.87 Å. The sheet bends by 0.6 Å across the cell.", "largest_moments_μB": ["B 0.28", "B 0.26", "B 0.13"], "Bader_charges_e": ["S -1.25"], "one_electron_levels_in_the_gap_eV": {"HSE06": ["0.85: up, filled, 72% on B, 24% on N", "4.31: up, empty, 73% on B, 17% on N, 10% on S", "4.47: up, empty, 74% on B, 17% on N, 9% on S", "4.99: up, empty, 72% on B, 21% on N, 8% on S", "5.44: up, empty, 65% on B, 23% on N, 13% on S", "5.66: up, empty, 65% on B, 24% on N, 11% on S", "2.85: down, empty, 80% on B, 16% on N", "4.46: down, empty, 70% on B, 18% on N, 12% on S", "4.62: down, empty, 73% on B, 17% on N, 9% on S", "5.25: down, empty, 68% on B, 21% on N, 11% on S", "5.59: down, empty, 59% on B, 33% on N, 8% on S"], "r²SCAN+rVV10 with spin–orbit coupling": ["0.71: filled", "2.24: empty", "3.53: empty", "3.71 (×2): empty", "3.89: empty", "4.15: empty", "4.50: empty", "4.64: empty", "4.90 (×2): empty", "5.01 (×2): empty", "5.13 (×2): empty", "5.20: empty"]}, "charge_correction_eV": 0.87, "nearest_atoms": ["S 0.35 -0.55 1.32", "B -1.08 0.40 0.42", "B 0.49 2.04 -0.09", "B -2.09 1.97 0.37", "B 0.42 -2.32 0.61", "B 1.85 0.03 0.43", "N -2.04 -0.67 0.07", "N 0.43 3.44 -0.06", "N -2.03 3.42 0.34", "N -0.81 -2.92 0.30", "N 1.73 1.36 -0.02", "N 1.70 -2.94 0.53", "N -3.35 1.36 0.09", "N 2.99 -0.78 0.35", "B -2.03 -2.15 0.11", "B -0.81 4.18 0.15", "B -3.35 -0.06 -0.02", "B 2.97 -2.23 0.44"]}, {"charge": 0, "method": "HSE06", "net_spin_μB": 0, "structure": "One S lies 1.09 Å along the normal and 0.30 Å sideways from a site of N, with 3 B at 1.83, 1.89 and 2.05 Å. A site of N is empty, and around it B–B is 1.76, 1.88 and 2.61 Å, against 2.50 Å in the perfect sheet. The two sites are 2.50 Å apart. Of the host's atoms, these have drawn together: B–B from 2.50 to 1.76 Å and B–B from 2.50 to 1.88 Å. The sheet bends by 0.6 Å across the cell.", "Bader_charges_e": ["S -1.20"], "one_electron_levels_in_the_gap_eV": {"HSE06": ["1.60: filled, 75% on B, 19% on N, 6% on S", "5.03: empty, 71% on B, 18% on N, 11% on S", "5.31: empty, 72% on B, 17% on N, 11% on S"], "r²SCAN+rVV10 with spin–orbit coupling": ["1.53 (×2): filled", "4.19 (×2): empty", "4.53 (×2): empty", "5.13 (×2): empty"]}, "nearest_atoms": ["S 0.33 -0.54 1.35", "B -0.95 0.64 0.27", "B 0.41 1.87 -0.17", "B -2.10 1.95 0.55", "B 0.43 -2.27 0.60", "B 1.86 0.01 0.52", "N -1.99 -0.60 -0.09", "N 0.40 3.35 -0.14", "N -0.78 -2.88 0.19", "N -2.04 3.41 0.46", "N 1.76 1.32 0.02", "N 1.71 -2.93 0.55", "N -3.37 1.36 0.29", "N 3.02 -0.79 0.46", "B -1.99 -2.06 -0.04", "B -0.81 4.11 0.14", "B -3.31 -0.05 0.01", "B 2.98 -2.23 0.51"]}, {"charge": -1, "method": "HSE06", "net_spin_μB": 1, "structure": "One B lies 0.06 Å along the normal and 0.53 Å sideways from a site of N, with 2 B at 1.63 and 1.72 Å and 1 N at 1.71 Å. One S lies 1.37 Å along the normal and 0.05 Å sideways from a site of N, with 2 B at 1.83 Å. A site of B is empty. The sheet bends by 0.9 Å across the cell.", "largest_moments_μB": ["B 0.40", "B 0.18", "B 0.14"], "Bader_charges_e": ["B +0.57", "S -1.25"], "one_electron_levels_in_the_gap_eV": {"HSE06": ["0.39: up, filled, 69% on N, 16% on B, 14% on S", "0.79: up, filled, 54% on N, 25% on S, 21% on B", "2.03: up, filled, 76% on B, 13% on N, 11% on S", "3.66: up, filled, 82% on B, 16% on N", "0.04: down, filled, 70% on N, 18% on B, 12% on S", "0.42: down, filled, 68% on N, 16% on B, 16% on S", "0.83: down, filled, 54% on N, 26% on S, 20% on B", "2.23: down, filled, 78% on B, 13% on N, 9% on S", "5.37: down, empty, 83% on B, 15% on N"], "r²SCAN+rVV10 with spin–orbit coupling": ["0.02: filled", "0.07: filled", "0.14 (×2): filled", "0.41 (×2): filled", "0.82 (×2): filled", "2.05: filled", "2.24: filled", "3.27: filled", "4.58: empty", "5.18: empty"]}, "charge_correction_eV": 0.95, "nearest_atoms": ["B -0.78 1.09 0.01", "S 0.68 -0.63 1.94", "N -1.73 -0.34 0.01", "B 0.64 2.02 0.30", "B -1.92 2.23 -0.23", "B 0.71 -2.11 0.88", "B 2.07 0.15 1.05", "B -1.73 -1.80 0.17", "N 0.63 3.56 0.13", "N -0.54 -2.66 0.41", "B -3.07 0.19 -0.18", "N -1.86 3.69 -0.21", "N -3.20 1.61 -0.35", "N 1.97 1.52 0.69", "N 1.97 -2.76 0.59", "N 3.25 -0.62 0.73", "B -0.59 4.33 -0.05", "B 3.22 -2.05 0.60"]}], "lowest_neutral_shapes_of_the_search": [{"method": "r²SCAN+rVV10, roughly, in the small cell", "above_the_lowest_eV": 0.0, "net_spin_μB": 0, "structure": "One S lies 1.06 Å along the normal and 0.28 Å sideways from a site of N, with 3 B at 1.83, 1.90 and 2.04 Å. A site of N is empty, and around it B–B is 1.77, 1.91 and 2.60 Å, against 2.50 Å in the perfect sheet. The two sites are 2.50 Å apart. Of the host's atoms, these have drawn together: B–B from 2.50 to 1.77 Å and B–B from 2.50 to 1.91 Å. The sheet bends by 0.4 Å across the cell."}, {"method": "r²SCAN+rVV10, roughly, in the small cell", "above_the_lowest_eV": 0.55, "net_spin_μB": 0, "structure": "One B lies 0.47 Å along the normal and 0.86 Å sideways from a site of B, with 1 N at 1.47 Å, 1 B at 1.73 Å and 1 S at 1.80 Å. One S lies 1.78 Å along the normal and 0.65 Å sideways from a site of N, with 2 B at 1.80 and 1.90 Å. From it, that site's other neighbours are 1 B at 2.94 Å. A site of N is empty, and around it B–B is 2.05 Å, against 2.50 Å in the perfect sheet. The sheet bends by 0.5 Å across the cell."}, {"method": "r²SCAN+rVV10, roughly, in the small cell", "above_the_lowest_eV": 1.42, "net_spin_μB": 0, "structure": "One B lies 1.35 Å along the normal and 0.49 Å sideways from a site of B, with 1 N at 1.38 Å and 1 S at 1.63 Å. One S lies 2.76 Å from the sheet's middle plane, leaning from its nearest atom, with 1 B at 1.63 Å. A site of N is empty, and around it B–B is 2.06 Å, against 2.50 Å in the perfect sheet. A site of N is empty, and around it B–B is 2.06 Å, against 2.50 Å in the perfect sheet. The sheet bends by 0.2 Å across the cell."}], "run_times": ["r²SCAN+rVV10 single point in our DFT code (50 atoms): 9 s on 4 vCPUs (AMD EPYC).", "r²SCAN+rVV10 rough relaxations of the search, up to eight in turn, in our DFT code, 17 runs (49 atoms): 70 to 2,224 s each on 4 vCPUs (AMD EPYC 9755).", "relaxations with a learned potential, and not DFT (49 atoms): 5 s on one shared H100.", "r²SCAN+rVV10 single point in our DFT code, 6 runs (161 to 162 atoms): 28 to 141 s each on 16 vCPUs (AMD EPYC, AMD EPYC 9755, Intel Xeon 6975P-C).", "r²SCAN+rVV10 relaxation in our DFT code, 6 runs (161 atoms): 144 to 683 s each on 16 vCPUs (AMD EPYC 9755, Intel Xeon 6975P-C, Intel Xeon Platinum 8488C).", "HSE06 single point in our DFT code (162 atoms): 16 s on one H200.", "HSE06 relaxation in our DFT code, 11 runs (161 atoms): 14 to 89 s each on one H100.", "HSE06 search for a lower electronic state in our DFT code, 4 runs (161 atoms): 27 to 51 s each on one H100.", "r²SCAN+rVV10 search for a lower electronic state in our DFT code, 4 runs (161 atoms): 187 to 228 s each on 16 vCPUs (AMD EPYC 9755, Intel Xeon 6975P-C).", "screened hybrid single point in our DFT code (162 atoms): 33 s on one H200.", "screened hybrid single point with a search for a lower electronic state in our DFT code, 4 runs (161 atoms): 38 to 83 s each on one H100.", "rev-vdW-DF2 single point in our DFT code (162 atoms): 27 s on 16 vCPUs (AMD EPYC).", "rev-vdW-DF2 relaxation with a search for a lower electronic state in our DFT code, 4 runs (161 atoms): 159 to 776 s each on 16 vCPUs (AMD EPYC 9755, Intel Xeon Platinum 8488C).", "r²SCAN+rVV10 spin–orbit single point in our DFT code (162 atoms): 14 s on one H200.", "r²SCAN+rVV10 spin–orbit single point with a search for a lower electronic state in our DFT code, 4 runs (161 atoms): 11 to 24 s each on one H100."]}